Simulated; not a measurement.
{"formula": "Tl3TiSb3S8", "space_group": "R-3m", "property": "electric field gradients and quadrupole couplings", "method": {"name": "r²SCAN+rVV10", "program": "dft", "known_error": "In our tests on 74 crystals, 83 quadrupole couplings of various elements lay typically 10% from the measured ones, and within 25% four times in five, though small ones can be far off."}, "notes": ["The gradients are for atoms at rest. Vzz is the tensor's principal value of largest size. A coupling is the size of eQVzz/h, for the isotope's tabulated quadrupole moment Q (Stone, IAEA, INDC(NDS)-0833, 2021). A site's number counts its element's sites in the structure's order.", "Spin–orbit coupling is left out, which can move the gradients at and beside Tl and Sb. In our tests it moved some heavy elements' by next to nothing, and Bi's in Bi₂Se₃ by over half.", "We haven't compared a gradient at Tl with measurement, so the known error doesn't cover it.", "The remaining notes are on the crystal's structure and ground state.", "With spin–orbit coupling a gap in r²SCAN+rVV10 is usually too narrow, so it needn't be nearer the real one than the gap without."], "caution": "The crystal's structure or ground state is in some doubt; see the notes after the results.", "structure": {"cell": {"a": 7.738, "c": 22.273}, "sites": [["Tl", "9d", 0.5, 0, 0.5], ["Ti", "3a", 0, 0, 0], ["Sb", "9e", 0.5, 0, 0], ["S", "6c", 0, 0, 0.2634], ["S", "18h", 0.1532, 0.8468, 0.063]], "relaxed_in": "r²SCAN+rVV10", "starting_structure": "a calculated one from the Alexandria database"}, "values": {"sites": {"Tl": {"Vzz_1e21_V_per_m2": -11.0, "asymmetry": 0.38}, "Ti": {"Vzz_1e21_V_per_m2": 0.74, "asymmetry": 0.0, "isotope": "49Ti", "quadrupole_coupling_size_MHz": 4.4, "highest_NQR_line_MHz": 0.943}, "Sb": {"Vzz_1e21_V_per_m2": -1.96, "asymmetry": 0.7, "Vzz_axis": "at 55° to its shortest bond (to S)", "isotope": "121Sb", "quadrupole_coupling_size_MHz": 25.7, "highest_NQR_line_MHz": 7.16}, "S1": {"Vzz_1e21_V_per_m2": 0.58, "asymmetry": 0.0, "isotope": "33S", "quadrupole_coupling_size_MHz": 0.975, "highest_NQR_line_MHz": 0.488}, "S2": {"Vzz_1e21_V_per_m2": -6.61, "asymmetry": 0.12, "isotope": "33S", "quadrupole_coupling_size_MHz": 11.1, "highest_NQR_line_MHz": 5.56}}}, "ground_state": {"method": "r²SCAN+rVV10", "program": "dft", "energy_above_hull_meV_per_atom": 40, "magnetic_order": "none"}, "notes_on_the_results": {"notes": ["By Löwdin's projections, Sb's p orbital along the axis of Vzz holds 0.77 electrons, and the two across it 0.75 each on average. These counts move charge from anions to cations, so they compare only between sites with like neighbours, and to about 0.03 electron. In our tests an imbalance of under 0.2 electron followed the gradient poorly.", "The remaining notes are on the crystal's structure and ground state.", "In r²SCAN+rVV10, a gap as narrow as this crystal's is often half the real one, or less."]}, "run_times": {"this_property": ["r²SCAN+rVV10 single point with electric field gradients (15 atoms, 100 k-points): 36 s on 4 vCPUs (Intel Xeon).", "r²SCAN+rVV10 single point (15 atoms, 100 k-points): 44 s on 4 vCPUs (Intel Xeon).", "Together these used 5.3 vCPU-minutes."]}}